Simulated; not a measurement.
{"formula": "NiMn3Cr2(PO4)6", "space_group": "P1", "property": "band gap", "method": {"name": "HSE06, without phonons or spin–orbit coupling", "program": "dft", "known_error": "In our tests on 44 magnetic insulators of 3d metals, HSE06 missed the measured gap, mostly an edge of absorption, by 0.7 eV on average, and was usually too wide."}, "notes": ["The least direct gap is taken within one spin.", "Coordinates of k are in the reciprocal axes of the conventional cell.", "The remaining notes are on the crystal's structure and ground state.", "r²SCAN+U can choose the wrong magnetic order, or give one to a crystal that really has none.", "With a U, an order of the d orbitals can distort a crystal far more than it really does."], "caution": "The crystal's structure or ground state is in some doubt; see the notes after the results.", "values": {"band_gap_eV": 2.0, "gap_type": "indirect", "valence_top_at": "zone-boundary point k = (0.5, 0.5, 0)", "conduction_bottom_at": "zone-boundary point k = (0.5, 0, 0.5)", "least_direct_gap_eV": 2.04, "least_direct_gap_at": "zone-boundary point k = (0.5, 0.5, 0)", "sizes_of_the_largest_moments_within_atomic_spheres_μB": {"Mn": 3.26, "Cr": 2.51, "Ni": 1.72}}, "structure": {"cell": {"a": 8.215, "b": 8.224, "c": 8.322, "alpha": 61.98, "beta": 62.04, "gamma": 62}, "sites": [["Ni", "1a", 0, 0, 0], ["Mn", "1a", 0.2072, 0.218, 0.2167], ["Mn", "1a", 0.4994, 0.5037, 0.4994], ["Mn", "1a", 0.7174, 0.7071, 0.7177], ["Cr", "1a", 0.3595, 0.3555, 0.3595], ["Cr", "1a", 0.8554, 0.8596, 0.8581], ["P", "1a", 0.1077, 0.4059, 0.8055], ["P", "1a", 0.3161, 0.8979, 0.6128], ["P", "1a", 0.402, 0.8156, 0.112], ["P", "1a", 0.6058, 0.3118, 0.9034], ["P", "1a", 0.8091, 0.1065, 0.4072], ["P", "1a", 0.9026, 0.6097, 0.3069], ["O", "1a", 0.0478, 0.2494, 0.8293], ["O", "1a", 0.1071, 0.4433, 0.2982], ["O", "1a", 0.1095, 0.9114, 0.7568], ["O", "1a", 0.1769, 0.377, 0.9564], ["O", "1a", 0.2508, 0.8371, 0.0467], ["O", "1a", 0.2682, 0.4315, 0.5973], ["O", "1a", 0.3137, 0.1022, 0.4624], ["O", "1a", 0.3516, 0.9743, 0.1874], ["O", "1a", 0.3643, 0.7465, 0.5252], ["O", "1a", 0.4246, 0.6051, 0.2722], ["O", "1a", 0.4467, 0.2975, 0.1073], ["O", "1a", 0.4692, 0.8382, 0.6992], ["O", "1a", 0.5313, 0.3696, 0.7404], ["O", "1a", 0.6004, 0.2714, 0.4283], ["O", "1a", 0.6093, 0.8003, 0.9661], ["O", "1a", 0.6838, 0.4601, 0.874], ["O", "1a", 0.7417, 0.5319, 0.3584], ["O", "1a", 0.7551, 0.1066, 0.9141], ["O", "1a", 0.7852, 0.9545, 0.6138], ["O", "1a", 0.8359, 0.0489, 0.25], ["O", "1a", 0.8714, 0.6846, 0.4542], ["O", "1a", 0.9178, 0.7546, 0.102], ["O", "1a", 0.9477, 0.6138, 0.7863], ["O", "1a", 0.9657, 0.1756, 0.3758]], "relaxed_in": "r²SCAN+U (U = 2.4 eV on Ni, 1.7 eV on Mn and 1 eV on Cr)", "starting_structure": "a calculated one from the Alexandria database"}, "ground_state": {"method": "r²SCAN+U", "program": "dft", "energy_above_hull_meV_per_atom": 86, "band_gap_eV": 0.77, "magnetic_order": "ferrimagnetic", "kind_of_order_is_decided_in_this_method": false}, "notes_on_the_results": {"notes": ["Both edges belong to the majority spin.", "The remaining notes are on the crystal's structure and ground state.", "The crystal's relaxation began in space group R3 with 36 atoms in the primitive cell, and didn't keep that symmetry.", "The magnetic order is undecided, since the lowest states are too close to rank with confidence.", "The gap depends on the order: in r²SCAN+U and on the same k-points, another state, with opposed spins and no net moment, has a gap that is 0.19 eV wider."]}, "run_times": {"this_property": ["HSE06 single point with band energies (36 atoms, 3×3×3 k-mesh, bands at 8 k-points, spin-polarised): 4.0 min on 16 vCPUs (AMD EPYC)."]}}